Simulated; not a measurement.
{"formula": "Ag3TeI", "space_group": "R3", "property": "orbital make-up of the electronic states", "method": {"name": "r²SCAN+rVV10, with Löwdin's projections of the states", "program": "our DFT code", "known_error": "In our tests on 61 crystals, our DFT code and VASP agreed within 0.05 eV on a centre and 1 point on a share nine times in ten, but another choice of orbitals often changes a share by 10 to 60% of itself, and typically moves a centre by 0.1 eV, or by 0.3 for an early metal's d and 0.7 for a metal's p."}, "notes": ["Our DFT code projects the states on free atoms' orbitals, made orthogonal by Löwdin's method, and our own script averages over energy, so counts and shares are approximate.", "A shell's centre is the mean energy of the middle 80% of its filled states, over all its element's atoms, and its marks are the means around their 10% and 90% points. Its count includes its share of the bonds, so a formally empty shell has one too.", "Energies are from the valence-band top, and states are counted down to −12 eV, or −17 for Te 5s, Te 5p and I 5p. A shell may have gaps between its marks, so its centre is a mean and needn't be a level. Weight in a distant band can pull a mark far out, and the centre too.", "The shares of the highest filled and the lowest empty state are means over any states that are degenerate with them. Those within 0.3 eV can differ, since a flatter band nearby can outweigh that state.", "These states are calculated without spin–orbit coupling, which would split I 5p and Te 5p.", "The remaining notes are on the crystal's structure and ground state.", "r²SCAN+rVV10 puts Cu's and Ag's filled d levels too high, so such a compound's gap is typically 0.6 to 1.1 eV too narrow, and can close.", "With spin–orbit coupling a gap in r²SCAN+rVV10 is usually too narrow, so it needn't be nearer the real one than the gap without."], "caution": "Some of these results are doubtful; see the notes after them.", "values": {"filled_shells": {"Ag 4d": {"electrons_per_atom": 9.9, "centre_eV": -3.72, "lower_mark_eV": -4.8, "upper_mark_eV": -2.4}, "Te 5s": {"electrons_per_atom": 1.8, "centre_eV": -11.1, "lower_mark_eV": -11.2, "upper_mark_eV": -7.0}, "Te 5p": {"electrons_per_atom": 4.7, "centre_eV": -2.39, "lower_mark_eV": -5.1, "upper_mark_eV": -0.3}, "I 5p": {"electrons_per_atom": 5.4, "centre_eV": -2.84, "lower_mark_eV": -4.8, "upper_mark_eV": -0.6}}, "shares_within_0.3_eV_of_the_valence_band_top_percent": {"Te 5p": 43, "I 5p": 25, "Ag 4d": 24, "the rest": 7}, "shares_within_0.3_eV_of_the_conduction_band_bottom_percent": {"Te 5p": 24, "Te 5s": 13, "Ag 4d": 6, "I 5p": 3, "the rest": 54}, "shares_of_the_highest_filled_state_percent": {"Te 5p": 39, "I 5p": 32, "Ag 4d": 19, "Te 5s": 1, "the rest": 9}, "shares_of_the_lowest_empty_state_percent": {"Te 5p": 31, "Te 5s": 14, "Ag 4d": 9, "the rest": 46}}, "structure": {"cell": {"a": 7.179, "c": 8.813}, "sites": [["Ag", "9b", 0.027, 0.2463, 0], ["Te", "3a", 0, 0, 0.2586], ["I", "3a", 0, 0, 0.6949]], "relaxed_in": "r²SCAN+rVV10", "starting_structure": "a calculated one, made by putting other elements into a structure from the Materials Project or the Crystallography Open Database and relaxing it with the learned potential PET-OMat"}, "ground_state": {"method": "r²SCAN+rVV10", "program": "our DFT code", "energy_above_hull_meV_per_atom": 24, "magnetic_order": "none"}, "notes_on_the_results": {"notes": ["The rest of the states lies in shells that aren't named, such as most elements' outer s, or in no orbital, as between the atoms. At the conduction-band bottom it is so large that the named shells are a poor description. Most metals' empty p shells aren't projected on, so their neighbours' counts and shares take in part of that weight.", "The remaining notes are on the crystal's structure and ground state.", "Another structure of this formula, one from Alexandria in space group Pmmn, lies 20 meV per atom below the crystal."]}, "run_times": {"this_property": ["Our DFT code, r²SCAN+rVV10 single point with density of states (5 atoms, 5×5×5 k-mesh, 11×11×11 k-mesh for the density of states): 26 s on 16 vCPUs (Intel Xeon)."]}}